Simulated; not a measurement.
{"material": "amorphous SiO₂/largely crystalline HfO₂ with an oxide layer of 75% Y and 25% Gd", "family": "dipole layers between amorphous silica and largely crystalline hafnia", "design": {"dopant": "Y", "codopant": "Gd", "share": 25}, "added_cations_1e14_per_cm2": {"Gd": 1.81, "Y": 5.44}, "method": "Learned potentials made this structure. NEP89 quenched the two films, and PET-MAD relaxed them, and then, with every mass set to 25 u, melted the middle of the stack at 5000 K, held it at 3200 K for 4.5 ps, cooled it to 1400 K in 9 ps and then to 100 K, and relaxed it. r²SCAN in VASP at 420 eV (PAW, Γ point, dipole correction) then relaxed it for up to 12 steps, towards 0.12 eV/Å. Atoms tagged 0 stayed where the potentials put them, and those tagged 2 moved as one body. A threshold shift is the vacuum step of a blank, which is the same stack with a layer of HfO₂, less this stack's. The learned potential is poor for open 4f shells, so it melted Y in place of Gd, and only the DFT relaxation tells the two apart. There Gd is trivalent, with its 4f electrons held in the core, so their levels are left out of the gap. Our DFT code has no PAW file of Eu, Gd or Yb with 4f in the core, so VASP calculated these cells. The undoped ones are our DFT code's.", "check_against_measurements": "This method missed its check: for six elements, differences between mean shifts were 0.32 V off, where 0.25 was allowed and predicting no change gives 0.44. That supports a large change's direction, and not its size. The other quantities are unchecked. Measured with Gd alone, in other stacks: about −0.35 V from a cap of unknown dose, though +0.11 V without the gate's silicon overlayer (Caraveo-Frescas et al., Applied Physics Letters, 2012). Measured with Y alone, in other stacks: −0.14 V for 0.1 nm of its oxide, and −0.22 V for 0.7 nm (Zheng et al., IEEE Transactions on Electron Devices, 2022).", "limits": "There is no silicon channel, gate metal or fixed charge, and the layer was put at the interface by hand. The potentials have no explicit long-range electrostatics. PET-MAD's energies favour large dipoles more than r²SCAN's do, so it probably exaggerates differences between layers. The slab's free faces can set its gap. The melt's height is fixed by an assumed volume for each oxide, which the added thickness mostly repeats.", "note": "This is one small glass. Its step scatters from glass to glass by 0.6 to 1.2 V, depending on the layer, so only the mean of many is a prediction. A state's shares are of its weight inside VASP's PAW spheres, and another division would give other shares.", "zero_of_the_shifts": "The blank only adds HfO₂ to HfO₂, which should shift nothing, yet its vacuum step lies 0.26 ± 0.05 V from that of the stack with no layer, for an unknown cause. So the zero of these shifts is unsure by about that much, and those from the blank were mostly more negative than the measured ones.", "threshold_shift_of_all_cells_V": {"mean": -0.417, "standard_error": 0.066, "cells": 128, "mean_from_the_stack_with_no_layer": -0.152}, "r2SCAN": {"vacuum_step_hafnia_less_silica_eV": -1.51, "slab_gap_eV": 3.947, "highest_filled_state_shares": {"Si": 0.0, "O": 0.91, "Hf": 0.05, "Y": 0.04, "Gd": 0.0}, "lowest_empty_state_shares": {"Si": 0.0, "O": 0.14, "Hf": 0.86, "Y": 0.0, "Gd": 0.0}, "threshold_shift_V": 0.092, "largest_force_left_eV_per_angstrom": 0.133, "dopants": {"Gd": {"effective_coordination_number": 5.86, "oxygen_bond_angstrom": 2.344, "share_of_its_oxygens_on_Si": 0.27, "share_of_its_oxygens_on_Hf": 0.73}, "Y": {"effective_coordination_number": 5.33, "oxygen_bond_angstrom": 2.286, "share_of_its_oxygens_on_Si": 0.65, "share_of_its_oxygens_on_Hf": 0.35}}, "Si_O_Si_bridges": 41, "oxygens_on_one_Si": 14, "O_O_bonds": 0}, "structure_from_the_learned_potentials": {"cell_angstrom": [10.5, 10.5, 29.0], "elements": "Si O O Si Si Si Si O O Si Si O Si O O O O O O Si O O Si O O O O Si O Si O Si O O O O O O Si O O O Si O Si O Si Si O Si O Si Si O O Si O O O O O O O Si O Si O O O O O O O O O Hf Hf Hf O O O Hf O Hf O Hf O Hf Hf Hf O O O Hf O O Hf Hf O O Hf Hf O O O Hf O O Hf O O Hf O O O O O Hf Hf O O Hf O O Hf O O Hf Hf O O O O O O O O O O O Hf O O O O Y O O Gd Y O O Y Y O Y Y O O Gd O O O O", "tags": "00011000001101010111011001100101111101110100111110001101111001001010101012121222221222212211211211212121112211121121212211221222211121121121112211111111111111111111", "positions_angstrom": [[0.76, 0.581, 5.89], [4.452, 4.374, 8.056], [8.65, 3.185, 6.779], [3.355, 8.62, 15.285], [9.978, 5.134, 10.368], [4.683, 7.5, 6.59], [5.706, 1.906, 5.983], [0.191, 9.733, 6.597], [2.17, 0.05, 5.238], [8.631, 1.666, 6.19], [6.574, 7.391, 10.596], [5.014, 7.243, 10.311], [9.533, 9.768, 7.739], [3.013, 5.004, 12.899], [4.379, 6.017, 5.977], [0.858, 4.617, 11.086], [1.183, 1.844, 6.815], [1.302, 1.205, 10.567], [9.338, 7.402, 12.546], [8.47, 1.061, 12.688], [5.341, 3.475, 5.718], [5.682, 10.473, 9.648], [8.29, 6.131, 12.565], [3.704, 10.429, 7.493], [3.813, 7.754, 7.946], [5.094, 9.694, 12.326], [10.206, 6.782, 10.172], [9.352, 4.511, 7.383], [2.787, 3.875, 6.079], [1.528, 5.329, 12.423], [4.206, 8.718, 5.599], [7.134, 4.554, 14.99], [10.232, 9.999, 9.175], [6.422, 5.388, 16.223], [9.11, 2.353, 13.358], [6.922, 0.942, 11.978], [7.197, 1.58, 5.44], [7.135, 8.891, 10.895], [3.248, 4.301, 9.226], [6.868, 6.541, 11.934], [8.646, 0.603, 7.433], [3.365, 3.455, 10.638], [1.56, 3.396, 7.027], [2.054, 3.38, 8.572], [3.6, 7.369, 9.514], [1.437, 6.985, 12.141], [0.082, 7.646, 11.518], [2.825, 1.843, 10.729], [2.824, 8.506, 10.288], [7.62, 7.162, 7.738], [9.89, 1.242, 5.197], [4.726, 0.668, 8.523], [6.169, 10.179, 11.196], [3.295, 1.404, 12.188], [8.622, 8.436, 7.735], [0.131, 0.088, 10.616], [7.302, 6.792, 9.275], [3.627, 1.333, 9.456], [8.057, 5.772, 14.145], [9.582, 4.357, 8.979], [0.354, 4.46, 6.748], [0.547, 9.223, 11.497], [4.675, 0.869, 5.263], [4.265, 4.461, 6.432], [9.358, 0.636, 11.396], [3.661, 10.243, 5.868], [2.933, 5.856, 9.559], [8.454, 5.859, 7.154], [2.438, 8.031, 16.473], [5.608, 1.663, 7.6], [8.853, 4.989, 11.543], [6.298, 7.531, 6.851], [2.363, 4.872, 19.944], [6.517, 1.48, 23.801], [7.678, 4.786, 19.374], [5.079, 1.478, 22.275], [6.091, 1.28, 18.23], [10.334, 4.974, 22.271], [6.191, 10.227, 21.988], [8.962, 4.973, 23.739], [3.665, 6.734, 21.796], [10.329, 1.478, 22.272], [8.357, 3.842, 15.762], [5.077, 8.48, 22.281], [3.663, 10.232, 21.792], [7.664, 10.227, 23.373], [8.924, 3.218, 21.788], [3.546, 6.679, 19.544], [7.667, 6.726, 23.373], [7.668, 3.223, 23.371], [2.509, 3.335, 14.959], [0.398, 1.463, 16.155], [3.706, 8.484, 23.753], [1.082, 4.888, 18.277], [5.082, 6.937, 18.145], [8.917, 6.728, 21.788], [3.491, 10.117, 19.614], [8.797, 10.305, 19.717], [1.265, 8.479, 23.8], [10.142, 4.997, 20.132], [2.414, 6.728, 23.377], [8.915, 3.256, 19.719], [6.2, 3.227, 21.98], [10.123, 1.463, 20.154], [7.563, 8.552, 16.05], [3.574, 3.174, 19.606], [0.951, 3.226, 21.98], [6.523, 4.974, 23.801], [0.882, 1.505, 18.411], [6.983, 0.689, 16.529], [2.137, 10.462, 17.775], [2.416, 3.226, 23.374], [2.774, 5.787, 17.676], [2.252, 8.334, 19.374], [0.944, 6.728, 21.987], [4.664, 8.48, 20.212], [0.942, 10.229, 21.987], [8.988, 6.65, 19.642], [2.412, 10.229, 23.377], [8.958, 8.478, 23.743], [2.74, 9.954, 14.574], [6.172, 8.568, 17.473], [3.707, 1.479, 23.749], [3.672, 3.225, 21.792], [6.086, 5.169, 18.203], [6.192, 6.729, 21.989], [1.271, 4.976, 23.8], [10.328, 8.479, 22.273], [5.083, 4.976, 22.276], [10.463, 6.79, 18.258], [6.103, 3.911, 13.983], [9.685, 8.496, 20.152], [8.914, 10.229, 21.786], [4.903, 5.016, 20.01], [4.886, 1.428, 20.084], [6.518, 8.477, 23.803], [2.279, 3.013, 17.942], [7.67, 6.979, 18.154], [1.265, 1.482, 23.802], [7.715, 1.687, 19.337], [1.027, 8.663, 17.71], [2.351, 1.421, 19.878], [3.711, 4.977, 23.745], [8.957, 1.473, 23.746], [4.902, 8.914, 15.76], [2.734, 1.359, 15.821], [3.31, 7.49, 14.127], [5.255, 3.195, 18.123], [8.976, 6.78, 16.208], [10.305, 3.348, 14.938], [10.262, 8.502, 16.118], [0.605, 5.106, 13.731], [5.997, 10.469, 14.509], [2.977, 8.994, 12.382], [10.053, 10.283, 18.143], [2.376, 5.579, 15.278], [4.16, 3.143, 13.366], [7.163, 9.69, 18.855], [4.784, 10.235, 18.049], [9.067, 10.366, 15.963], [10.205, 3.23, 18.231], [4.648, 1.524, 14.835], [8.25, 10.481, 13.91], [0.465, 5.144, 16.313]]}, "structure_after_r2SCAN": {"cell_angstrom": [10.5, 10.5, 29.0], "elements": "Si O O Si Si Si Si O O Si Si O Si O O O O O O Si O O Si O O O O Si O Si O Si O O O O O O Si O O O Si O Si O Si Si O Si O Si Si O O Si O O O O O O O Si O Si O O O O O O O O O Hf Hf Hf O O O Hf O Hf O Hf O Hf Hf Hf O O O Hf O O Hf Hf O O Hf Hf O O O Hf O O Hf O O Hf O O O O O Hf Hf O O Hf O O Hf O O Hf Hf O O O O O O O O O O O Hf O O O O Y O O Gd Y O O Y Y O Y Y O O Gd O O O O", "tags": "00011000001101010111011001100101111101110100111110001101111001001010101012121222221222212211211211212121112211121121212211221222211121121121112211111111111111111111", "positions_angstrom": [[0.76, 0.581, 5.89], [4.452, 4.374, 8.056], [8.65, 3.185, 6.779], [3.335, 8.464, 15.139], [9.961, 5.136, 10.34], [4.683, 7.5, 6.59], [5.706, 1.906, 5.983], [0.191, 9.733, 6.597], [2.17, 0.05, 5.238], [8.631, 1.666, 6.19], [6.514, 7.406, 10.562], [4.936, 7.359, 10.335], [9.533, 9.768, 7.739], [2.978, 4.952, 12.841], [4.379, 6.017, 5.977], [0.848, 4.606, 11.02], [1.183, 1.844, 6.815], [1.275, 1.186, 10.498], [9.272, 7.365, 12.512], [8.381, 1.028, 12.558], [5.341, 3.475, 5.718], [5.68, 10.39, 9.567], [8.219, 6.097, 12.478], [3.704, 10.429, 7.493], [3.813, 7.754, 7.946], [5.071, 9.699, 12.241], [10.158, 6.785, 10.146], [9.352, 4.511, 7.383], [2.787, 3.875, 6.079], [1.498, 5.306, 12.364], [4.206, 8.718, 5.599], [7.072, 4.401, 14.807], [10.248, 9.942, 9.162], [6.171, 5.122, 15.979], [9.032, 2.252, 13.338], [6.874, 0.987, 11.799], [7.197, 1.58, 5.44], [7.139, 8.88, 10.869], [3.252, 4.292, 9.227], [6.795, 6.516, 11.869], [8.646, 0.603, 7.433], [3.353, 3.426, 10.633], [1.56, 3.396, 7.027], [2.054, 3.38, 8.572], [3.538, 7.379, 9.492], [1.38, 6.962, 12.107], [0.03, 7.641, 11.499], [2.785, 1.821, 10.704], [2.676, 8.491, 10.212], [7.62, 7.162, 7.738], [9.89, 1.242, 5.197], [4.726, 0.668, 8.523], [6.157, 10.166, 11.116], [3.206, 1.345, 12.168], [8.622, 8.436, 7.735], [0.11, 0.07, 10.584], [7.227, 6.782, 9.252], [3.656, 1.323, 9.48], [7.94, 5.686, 14.023], [9.582, 4.357, 8.979], [0.354, 4.46, 6.748], [0.472, 9.226, 11.519], [4.675, 0.869, 5.263], [4.265, 4.461, 6.432], [9.322, 0.676, 11.285], [3.661, 10.243, 5.868], [2.941, 5.845, 9.566], [8.454, 5.859, 7.154], [2.403, 7.822, 16.288], [5.608, 1.663, 7.6], [8.812, 4.957, 11.485], [6.298, 7.531, 6.851], [2.251, 4.617, 19.726], [6.373, 1.237, 23.52], [7.577, 4.537, 19.08], [4.935, 1.236, 21.995], [5.995, 1.048, 18.004], [10.19, 4.732, 21.99], [6.047, 9.985, 21.708], [8.818, 4.73, 23.459], [3.521, 6.492, 21.515], [10.185, 1.236, 21.992], [8.344, 3.85, 15.646], [4.933, 8.238, 22.0], [3.519, 9.989, 21.512], [7.52, 9.985, 23.092], [8.78, 2.976, 21.507], [3.45, 6.457, 19.296], [7.523, 6.484, 23.093], [7.524, 2.981, 23.09], [2.423, 3.216, 14.812], [0.363, 1.273, 15.98], [3.562, 8.241, 23.472], [0.977, 4.652, 18.102], [4.996, 6.698, 17.921], [8.773, 6.486, 21.508], [3.392, 9.891, 19.35], [8.692, 10.082, 19.456], [1.121, 8.236, 23.52], [10.016, 4.762, 19.872], [2.27, 6.486, 23.097], [8.8, 3.023, 19.454], [6.056, 2.984, 21.699], [10.006, 1.231, 19.892], [7.524, 8.387, 15.884], [3.468, 2.938, 19.36], [0.807, 2.984, 21.7], [6.379, 4.732, 23.52], [0.783, 1.273, 18.182], [6.958, 0.561, 16.334], [2.046, 10.222, 17.583], [2.272, 2.984, 23.094], [2.682, 5.584, 17.51], [2.158, 8.099, 19.145], [0.8, 6.486, 21.706], [4.567, 8.257, 19.938], [0.798, 9.987, 21.706], [8.878, 6.42, 19.383], [2.268, 9.987, 23.096], [8.814, 8.236, 23.463], [2.753, 9.84, 14.485], [6.113, 8.316, 17.276], [3.563, 1.236, 23.469], [3.528, 2.982, 21.511], [5.959, 4.922, 17.966], [6.048, 6.487, 21.709], [1.127, 4.733, 23.52], [10.184, 8.237, 21.992], [4.939, 4.733, 21.996], [10.367, 6.582, 18.045], [6.172, 3.686, 13.724], [9.558, 8.266, 19.891], [8.77, 9.987, 21.506], [4.787, 4.778, 19.756], [4.768, 1.185, 19.834], [6.374, 8.235, 23.523], [2.187, 2.792, 17.715], [7.563, 6.746, 17.91], [1.121, 1.239, 23.521], [7.618, 1.458, 19.099], [0.949, 8.447, 17.497], [2.243, 1.197, 19.637], [3.567, 4.735, 23.465], [8.813, 1.231, 23.465], [4.888, 8.708, 15.596], [2.705, 1.27, 15.694], [3.295, 7.396, 13.934], [5.142, 2.951, 17.9], [8.963, 6.562, 15.984], [10.313, 3.221, 14.835], [10.264, 8.307, 15.866], [0.543, 5.042, 13.64], [5.924, 10.344, 14.398], [2.958, 8.955, 12.292], [9.977, 10.045, 17.915], [2.342, 5.482, 15.172], [4.134, 3.066, 13.27], [7.04, 9.492, 18.632], [4.686, 10.029, 17.793], [9.042, 10.189, 15.704], [10.122, 3.002, 17.994], [4.622, 1.45, 14.753], [8.121, 10.347, 13.673], [0.431, 4.974, 16.166]]}, "run_times": ["melt and quench of 2 cells with the learned potential PET-MAD, 64 runs (164 atoms): 2,762 to 4,802 s each on 4 vCPUs (AMD EPYC, Intel Xeon).", "r²SCAN relaxation in VASP, 128 runs (164 atoms): 996 to 7,577 s each on 16 vCPUs (AMD EPYC, Intel Xeon).", "HSE06 single point in VASP, 4 runs (164 atoms): 1,537 to 2,194 s each on 16 vCPUs (AMD EPYC, Intel Xeon)."]}